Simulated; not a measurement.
{"formula": "VSb2", "space_group": "I4/mcm", "property": "optical response and colour of a metal", "method": {"name": "r²SCAN", "program": "dft", "known_error": "In our tests on 21 metals, its reflectance near 633 nm missed the measured one by 4 percentage points in the median, but by 19 to 28 in copper, TiN and AuAl₂, and in an earlier test by 38 in VN."}, "notes": ["The spectrum is that of independent particles, without local fields or spin–orbit coupling. The free electrons' damping isn't calculated, but taken as 0.1 eV. The transitions between bands are smeared by 0.1 eV, and their lifetimes, which would smooth peaks and dips, are left out.", "A reflectance is a flat surface's at normal incidence, and the colour is that of its mirror reflection in daylight. They and ε are means over polarisations. The film is free-standing and has that mean ε, and the sunlight is AM1.5G. The sphere is far smaller than the wavelength, and a value for a range is a mean over photon energy.", "These are the figures of the magnetic order that is given, and can change much with that order. The plasma energy and colour can be far off if the moments are false.", "The lowest plasmon is taken as the first energy at which ε₁ rises through zero with an ε₂ under 2, or under 5 if that zero is sharp. The strongest peak of energy loss can lie far higher. Over 8 eV ε₁ often grazes zero, so the plasmon can be many eV wide, and another zero could have counted. Its energy hasn't been tested against measurement.", "The remaining notes are on the crystal's structure and ground state.", "A real form can lie above another if it is made at high pressure or temperature. DFT can also misrank two forms, as r²SCAN puts rutile above anatase, and hcp Co above bcc.", "r²SCAN can give a metal moments that are too large, or that the real one lacks, and can choose the wrong order.", "r²SCAN's large moments on V made several metals' volumes over 5% too large in our tests."], "caution": "The crystal's structure or ground state is in some doubt; see the notes after the results.", "values": {"unscreened_plasma_energy_of_free_electrons_eV": 2.22, "least_unscreened_plasma_energy_over_polarisations_eV": 1.91, "polarisation_of_plasmon_and_onset": "along c", "lowest_plasmon_eV": 17.89, "interband_onset_eV": null, "reflectance_percent": {"450 nm": 57, "550 nm": 55, "633 nm": 54, "650 nm": 53}, "permittivity_at_633_nm": {"ε1": 16, "ε2": 26}, "interband_ε2": {"0.5 eV": 43, "0.75 eV": 42, "1 eV": 40, "1.25 eV": 27, "1.5 eV": 20, "2 eV": 27, "3 eV": 27, "5 eV": 11}, "colour_CIELAB": {"L*": 79, "a*": -1, "b*": -2, "C*": 2}, "sunlight_absorbed_by_an_opaque_piece_percent": 44, "daylight_through_a_10_nm_film_percent": 15, "width_of_hyperbolic_range_eV": 0.0, "absorption_of_a_small_sphere_in_water_um2_per_um3": {"400 to 700 nm": 7.7, "700 to 1350 nm": 4.1}, "mean_interband_ε2_from_800_to_2500_nm": 34}, "structure": {"cell": {"a": 6.542, "c": 5.999}, "sites": [["V", "4a", 0, 0, 0.25], ["Sb", "8h", 0.1546, 0.6546, 0]], "relaxed_in": "r²SCAN", "starting_structure": "a measured one from the Crystallography Open Database"}, "ground_state": {"method": "r²SCAN", "program": "dft", "energy_above_hull_meV_per_atom": 105, "magnetic_order": "antiferromagnetic"}, "notes_on_the_results": {"notes": ["The free electrons' plasma energy is 2.22 eV (1.9 across c and 2.7 along c). The plasmon is given for light polarised along c, where the crystal conducts best. That polarisation's ε₁ first rises through zero at 0.65 eV, but with an ε₂ of 26 that is too damped to count as a plasmon. The lowest zero that is sharp, or has little loss, is the plasmon at 17.89 eV.", "Up to 8 eV, the mean ε₂ of the transitions between bands has a local peak of 29 at 2.4 eV. For light polarised along c, the ε₂ of the transitions between bands is already over 1 at 0.3 eV, the lowest energy that is looked at, so no onset is given. A clear window, in which it stays under 1 just above the plasmon, is looked for only where the plasmon lies under 5 eV.", "At 633 nm, depending on the polarisation, it reflects 51% across c and 59% along c, a contrast of 8 points.", "Between 0.5 and 5 eV, a small sphere of it in water absorbs with its most prominent peak at 1.48 eV, where its cross-section for each volume is 5.4 μm² per μm³ and ε is 6.5 + 18i for the polarisation that absorbs most. By 5 eV that cross-section has risen further, to 44. The sphere's plasmon needs ε₁ near −3.5 and a small ε₂.", "From 0.3 eV, the lowest energy that is looked at, to 0.64 eV, ε₁ is negative for one polarisation and positive for another, and that is the widest of several such stretches. But to count as hyperbolic it has to be larger in size than ε₂ in both, and no such range is 0.05 eV wide. Within that stretch it comes nearest at 0.45 eV, where ε is 24 + 49i across c and −27 + 59i along c.", "The remaining notes are on the crystal's structure and ground state.", "Its volume ends 6% larger and its cell's c ends 6% longer than in the measured structure from which it began, which is beyond the usual error.", "Another structure of this formula, one built by analogy with a form of CrSb₂, in space group Pnnm, lies 50 meV per atom below the crystal."]}, "run_times": {"this_property": ["r²SCAN single point with independent-particle optics (12 atoms, 360 k-points, 93 empty bands, spin-polarised): 28 min on 16 vCPUs (AMD EPYC)."]}}